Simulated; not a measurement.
{"formula": "Na4LiReO6", "space_group": "C2/m", "property": "effective masses", "method": {"name": "r²SCAN without spin–orbit coupling or phonons, as the bare bands' conductivity masses, averaged over each edge's carriers at 300 K", "program": "The DFT code and BoltzTraP2 26.3.1", "known_error": "We have no test on bands as narrow as its holes', whose masses depend strongly on the functional, and whose real carriers often hop as small polarons, while in our tests the electrons' masses of 12 semiconductors were 8% off HSE06's."}, "notes": ["A carrier's mass is the harmonic mean over directions.", "The distance to the next band is the least at one k-point, among the states within 0.1 eV of the edge.", "Spin–orbit coupling on its heavy atoms can change the masses markedly.", "Coordinates of k are in the reciprocal axes of the conventional cell.", "The remaining notes are on the crystal's structure and ground state.", "The gap in r²SCAN is typically 20 to 30% too narrow, by our tests."], "values": {"electron_mass_mₑ": 2.2, "electron_masses_by_direction_mₑ": {"at 16° from the normal to the bc plane": 1.8, "along b": 2.0, "at 16° from c": 3.2}, "electron_density_of_states_mass_mₑ": 3.2, "effective_density_of_conduction_states_at_300_K_per_cm3": 1.5e+20, "conduction_bottom_at": "zone-boundary point k = (0.5, 0.5, −0.5)", "distance_to_the_next_conduction_band_eV": 0.18, "hole_mass_mₑ": 5.9, "hole_masses_by_direction_mₑ": {"at 6° from [101]": 2.9, "at 5° from [10−1]": 6.9, "along b": 42}, "hole_density_of_states_mass_mₑ": 11, "effective_density_of_valence_states_at_300_K_per_cm3": 8.7e+20, "valence_top_at": "near k = (0.46, 0, −0.53)", "distance_to_the_next_valence_band_eV": 0.03}, "structure": {"cell": {"a": 5.62, "b": 9.626, "c": 5.554, "beta": 115.5}, "sites": [["Na", "4g", 0, 0.3227, 0], ["Na", "4h", 0, 0.1668, 0.5], ["Li", "2a", 0, 0, 0], ["Re", "2d", 0, 0.5, 0.5], ["O", "4i", 0.3058, 0, 0.6999], ["O", "8j", 0.2284, 0.3626, 0.7301]], "relaxed_in": "r²SCAN", "starting_structure": "a calculated one from the Open Quantum Materials Database"}, "ground_state": {"method": "r²SCAN", "program": "dft", "energy_above_hull_meV_per_atom": 14, "magnetic_order": "none"}, "notes_on_the_results": {"notes": ["The valence band comes within 0.02 eV of its top at the zone-boundary point k = (0.5, 0.5, −0.5) too."]}, "run_times": {"this_property": ["r²SCAN single point with band energies, 2 runs (12 atoms, 4×4×4 k-mesh): 5 s (bands at 1 k-point) and 11 s (bands at 109 k-points) on 4 vCPUs (Intel Xeon).", "r²SCAN single point with band energies, 4 runs (12 atoms, 4×4×4 k-mesh): from 5 s to 14 s (both of those: bands at 320 k-points) on 16 vCPUs, summing to 38 s.", "BoltzTraP2, band interpolation and Boltzmann transport (12 atoms, 7 bands, 507 irreducible k-points): 15 s on 4 vCPUs (AMD EPYC).", "Together these used 12 vCPU-minutes."]}}